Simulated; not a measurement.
{"formula": "YMgPd", "space_group": "P-62m", "property": "vacancy", "of": {"defect": "Y vacancy", "ends_as": "Mg on Y's site beside a vacancy of Mg", "charge": 0}, "method": {"name": "r²SCAN supercell, relaxed in a fixed cell", "program": "dft", "known_error": "In 25 pure metals the vacancy's energy was 0.3 eV from the measured one on average and up to 1.1 eV off; no alloy or metallic compound was checked, and of magnetic compounds only two oxides, whose O vacancies were 0.3 and 0.9 eV too high."}, "notes": ["It is in a supercell of 54 atoms that repeats every 11.0 Å.", "In the compound the chemical potential of Y is at most its element's, and wherever it is lower, the vacancy costs less by as much."], "values": {"formation_energy_with_its_atom_put_in_its_element_eV": 2.15, "the_same_with_no_atom_moved_eV": 2.84, "element_as": "hcp Y (space group P6_3/mmc, ferromagnetic in r²SCAN, unlike the real metal; the moments lower that metal by about 40 meV per Y atom)", "change_of_net_moment_muB": 0.0}, "structure": {"cell": {"a": 7.453, "c": 4.052}, "sites": [["Y", "3f", 0.4125, 0, 0], ["Mg", "3g", 0.7565, 0, 0.5], ["Pd", "1a", 0, 0, 0], ["Pd", "2d", "1/3", "2/3", 0.5]], "relaxed_in": "r²SCAN", "starting_structure": "a calculated one from the Materials Project"}, "ground_state": {"method": "r²SCAN", "program": "dft", "energy_above_hull_meV_per_atom": 0, "magnetic_order": "none"}, "notes_on_the_results": {"notes": ["Relaxing moves the nearest atoms: 5 Pd by under 0.01 Å on average; 6 Mg by 0.05 to 3.22 Å inwards. One Mg atom moves into the empty site and leaves its own, so the defect is an antisite beside a vacancy of Mg. The distances that shorten by 0.4 Å or more, to under 3.6 Å, are 2 Mg–Pd from 4.97 to 3.04 Å, 1 Mg–Pd from 5.99 to 3.10 Å, 1 Mg–Mg from 4.05 to 3.24 Å, 2 Mg–Mg from 4.99 to 3.27 Å and 2 Mg–Mg from 6.42 to 3.31 Å.", "A learned potential (PET-OMat) gave DFT its first guess, and found no other low minimum by pushing the atoms around this vacancy. The potential also relaxed nearby atoms of other elements into the empty site. Only its lowest result was a further starting structure for DFT, with one Mg moved in from 3.3 Å away. That led to the lowest form. A form with the site still empty could persist behind a barrier, which wasn't calculated. Such a search can miss a still lower form. Also relaxed: the same site from its first guess, 0.37 eV higher (its largest move is Mg's 0.32 Å)."]}, "run_times": {"this_property": ["The learned potential PET-OMat, relaxations of a supercell with a vacancy (53 atoms, 1 defect position): 29 s on 16 vCPUs (AMD EPYC).", "r²SCAN relaxation in a fixed cell, 2 runs (53 atoms, 3×3×3 k-mesh): 72 s (4 steps) and 75 s (5 steps) on 16 vCPUs (AMD EPYC).", "r²SCAN single point, 7 runs: from 46 s (53 atoms, 3×3×3 k-mesh) to 2.9 min (53 atoms, 175 k-points) on 16 vCPUs (AMD EPYC), summing to 12 min.", "r²SCAN single point (9 atoms, 162 k-points): 18 s on 4 vCPUs (AMD EPYC).", "r²SCAN relaxation in a fixed cell, 2 runs (3×3×3 k-mesh, 4 steps): 2.4 min (53 atoms) and 3.0 min (54 atoms) on 16 vCPUs (Intel Xeon).", "r²SCAN single point, 3 runs (53 atoms): from 2.4 min (3×3×3 k-mesh, spin-polarised) to 7.2 min (175 k-points) on 16 vCPUs (Intel Xeon), summing to 13 min.", "Together these used 8.9 vCPU-hours.", "Its runs, timed or not, include those on the perfect crystal, but not any shared ones behind its element's energy.", "Besides those, the learned potential PET-OMat, relaxations with an atom of another element moved into the empty site: 8 min on 16 vCPUs (AMD EPYC), for 64 vacancies at once."]}}